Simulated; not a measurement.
{"formula": "LaMgGa2", "space_group": "Pnma", "property": "relaxed structure and formation energy", "method": {"name": "r²SCAN", "program": "dft", "known_error": "On alloys and other crystals with few anions or none in our tests, it missed measured formation enthalpies by 0.05 eV per atom and volumes by 1.5% on average. Its competing phases and elements may have used any of our builds. Put on one zero, their energies agreed within 0.13 meV per atom in nine of ten, but about one magnetic run in fifty ended in another state."}, "notes": ["A learned potential took the relaxation's first steps, and DFT finished it. No distortion of lower symmetry was looked for, except any that an order of spins or orbitals brings, so the crystal may be unstable against one.", "The hull is built from a list of measured and predicted phases of these elements, in the same method. Most of those were relaxed by a learned potential and then loosely by DFT, which in a few left the potential's cell as it was.", "The states at the Fermi level are averaged over about 0.1 eV.", "A label such as La1 counts that element's sites, in the structure's order.", "The formation energy is relative to double hcp La, hcp Mg and α-Ga.", "Our list of phases has no other structure of this formula, so none was compared."], "structure": {"cell": {"a": 14.65, "b": 4.382, "c": 11.681}, "sites": [["La", "4c", 0.0577, 0.25, 0.2397], ["La", "4c", 0.3019, 0.25, 0.4652], ["Mg", "4c", 0.0601, 0.25, 0.5536], ["Mg", "4c", 0.3093, 0.25, 0.165], ["Ga", "4c", 0.0297, 0.25, 0.9645], ["Ga", "4c", 0.1115, 0.25, 0.7802], ["Ga", "4c", 0.2834, 0.25, 0.7533], ["Ga", "4c", 0.3673, 0.25, 0.9392]], "relaxed_in": "r²SCAN", "before_relaxation": {"source": "a calculated one from the Alexandria database", "space_group": "Pnma", "cell": {"a": 14.614, "b": 4.416, "c": 11.726}, "sites": [["La", "4c", 0.0556, 0.25, 0.2404], ["La", "4c", 0.3014, 0.25, 0.4624], ["Mg", "4c", 0.0613, 0.25, 0.5521], ["Mg", "4c", 0.3069, 0.25, 0.1626], ["Ga", "4c", 0.0336, 0.25, 0.9684], ["Ga", "4c", 0.1123, 0.25, 0.7788], ["Ga", "4c", 0.2865, 0.25, 0.7484], ["Ga", "4c", 0.367, 0.25, 0.9381]]}}, "values": {"formation_energy_eV_per_atom": -0.61, "energy_above_hull_meV_per_atom": 24, "cohesive_energy_eV_per_atom": 3.44, "band_gap_eV": 0.0, "states_at_fermi_level_per_eV_per_atom": 0.42, "unenhanced_sommerfeld_coefficient_mJ_per_K2_per_mol_of_atoms": 1.0, "density_g_per_cm3": 5.36, "volume_Å3_per_atom": 23.43, "magnetic_order": "none", "dimensions_of_bonding": 3, "is_polar": false, "nearest_neighbours_Å": {"Ga–Ga": 2.46, "Mg–Ga": 2.75, "La–Ga": 3.2}, "neighbours": {"La1": "9 Ga at 3.20 to 3.48 Å and 5 Mg at 3.67 to 3.80 Å", "La2": "10 Ga at 3.30 to 3.53 Å and 4 Mg (1 at 3.51, 2 at 3.59 and 1 at 3.69 Å)", "Mg1": "4 Ga (1 at 2.75, 2 at 2.78 and 1 at 2.83 Å), 4 Mg (2 at 3.08 and 2 at 3.19 Å) and 4 La (1 at 3.67 and 3 at 3.69 Å)", "Mg2": "5 Ga (1 at 2.77, 2 at 2.78 and 2 at 2.82 Å), 2 Mg at 3.19 Å and 5 La at 3.51 to 3.80 Å", "Ga1": "3 Ga (1 at 2.46 and 2 at 2.50 Å) and 6 La at 3.24 to 3.48 Å", "Ga2": "2 Ga at 2.46 and 2.54 Å, 3 Mg (1 at 2.75 and 2 at 2.82 Å) and 4 La (2 at 3.32 and 2 at 3.33 Å)", "Ga3": "2 Ga at 2.50 and 2.54 Å, 2 Mg at 2.78 Å and 5 La (2 at 3.20, 1 at 3.38 and 2 at 3.53 Å)", "Ga4": "1 Ga at 2.50 Å, 4 Mg (1 at 2.77, 2 at 2.78 and 1 at 2.83 Å) and 4 La (2 at 3.32 and 2 at 3.38 Å)"}, "lowest_mixture_of_other_formulas": [{"formula": "LaMg2Ga2", "space_group": "I4/mmm", "share_of_atoms": 0.625, "formation_energy_eV_per_atom": -0.523, "structure_is_from": "OQMD"}, {"formula": "LaGa2", "space_group": "P6/mmm", "share_of_atoms": 0.375, "formation_energy_eV_per_atom": -0.819, "structure_is_from": "the Materials Project"}], "energy_above_that_mixture_meV_per_atom": 24}, "notes_on_the_results": {"notes": ["No lower state came from starting with parallel or opposed spins."]}, "run_times": {"relaxation_and_ground_state": ["The learned potential PET-MAD, first guess at the structure, which DFT may not use (32 atoms): 10 s on 4 vCPUs (Intel Xeon).", "r²SCAN single point (32 atoms, 12 k-points, spin-polarised): 79 s on 4 vCPUs (Intel Xeon).", "r²SCAN single point, 9 runs: from 16 s (32 atoms, 48 k-points, light settings) to 50 s (32 atoms, 48 k-points, spin-polarised, light settings) on 16 vCPUs (Intel Xeon), summing to 4.9 min.", "r²SCAN relaxation (32 atoms, 60 k-points, 5 steps): 34 s on 16 vCPUs (Intel Xeon).", "r²SCAN single point with band energies (32 atoms, 72 k-points, bands at 87 k-points): 1.7 min on 16 vCPUs (AMD EPYC).", "Together these used 2.0 vCPU-hours."]}}